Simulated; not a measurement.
{"formula": "TbSb", "space_group": "Fm-3m", "property": "Bader charges", "method": {"name": "r²SCAN+rVV10, with Bader's analysis of the density", "program": "our DFT code", "known_error": "In our tests on ten compounds of lanthanides with 4f in the core, our DFT code's charge on the lanthanide was 0.03 to 0.08 e higher than VASP's, and no other element's differed by more."}, "notes": ["A Bader charge is not an oxidation state: in a salt it's usually smaller, and in an alloy it also counts how the atoms share the space.", "Our own script averages the atoms' charges, and gives any maximum of the density on a bond between two like atoms of a non-metal or metalloid to those atoms.", "Electrons between the atoms, as in an electride, count as an atom's unless the density has a maximum there.", "The values leave out spin–orbit coupling.", "The remaining notes are on the crystal's structure and ground state.", "Tb is calculated as trivalent, with its 4f electrons held in the core, so their moment and levels are left out. Its PAW file is pslibrary's, regenerated with an added f projector that was set by agreement with VASP.", "The ground state's values with spin–orbit coupling are our DFT code's without it, plus the changes that VASP finds in r²SCAN, since our DFT code can't add it with our PAW files that hold 4f electrons in the core."], "structure": {"cell": {"a": 6.185}, "sites": [["Tb", "4a", 0, 0, 0], ["Sb", "4b", 0.5, 0.5, 0.5]], "relaxed_in": "r²SCAN+rVV10", "starting_structure": "a measured one from the Crystallography Open Database"}, "values": {"mean_charges_e": {"Tb": 1.62, "Sb": -1.62}, "mean_basin_volumes_Å3": {"Tb": 18.6, "Sb": 40.5}}, "ground_state": {"method": "r²SCAN+rVV10", "program": "our DFT code", "energy_above_hull_meV_per_atom": 0, "magnetic_order_without_4f_moments": "none"}, "run_times": {"this_property": ["Our DFT code, r²SCAN+rVV10 single point with Bader charges (2 atoms, 15×15×15 k-mesh): 6 s on 4 vCPUs (AMD EPYC)."]}}